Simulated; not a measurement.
{"subject": "Diffusion of Ge in place of Si, with one Si vacancy, along the (211) twin boundary of WSi2 (C11b)", "series": ["Vacancies, alone or with a guest, diffusing along the (211) twin boundary of WSi2 (C11b), in which the moving element changes", "Diffusion of Ge in place of Si, with one Si vacancy, along grain boundaries of WSi2 (C11b), in which the boundary changes"], "method": "Plane-wave PAW r²SCAN, at a cutoff of 360 eV, with no spin–orbit coupling, zero-point energy, tunnelling or entropy. The periodic cell has 162 sites and one defect, 8.4 Å from its images. Its size is fixed, as are the atoms at its second boundary, 12.9 Å away. The perfect crystal's cell has 81 sites, and meshes that are about as dense. The perfect crystal's lowest form was also relaxed in r²SCAN in a cell of 432 sites. That changes its lowest energy by -0.48 eV in r²SCAN, -0.41 eV in PBEsol and -0.39 eV in RPBE, and the segregation energies count from there. The perfect crystal's barriers are still the smaller cell's. A learned potential proposed the defect's forms and the hops between them, some of several atoms at once, within about 4.5 Å of the boundary. An optimiser of ours then relaxed on r²SCAN's forces the forms that might be lowest, and the forms and saddles of the lowest routes, aiming at 0.03 eV/Å, on 4 k-points and with a Gaussian smearing of 0.25 eV. Those runs had no spin. It passed by those of the host's hops that the potential, corrected by the case's DFT results, put about 0.3 eV or more under their route's top. Hops in which atoms pass from site to site in a ring round the cell, or that take an antisite about half its width from the rest of the defect, were left out. Each relaxed hop was traced from end to end, in steps that move no atom by more than about 1 Å, so a short one may have no points but its ends and its top. No frequencies were calculated. Each energy is a single point on 27 k-points, with a search for lower electronic states, extrapolated from a smearing of 0.15 eV. There the program solves a few k-points and interpolates to the rest, and the search's trials take a coarser mesh. The other methods are such single points on r²SCAN's deciding structures, on 27 k-points, scaled to their own volume of WSi2: PBEsol (330 eV, lengths × 0.9988) and RPBE (330 eV, lengths × 1.011). Lengths, charges and moments are r²SCAN's. A route is a chain of hops that carries Ge on without end, at least partly along the named direction, and its migration barrier is its highest point over that defect's lowest form. A guest and its vacancy or extra atom travel together, within about half the cell's width, so routes on which they part are left out. Of the host's atoms only Si was sent from site to site, so forms and routes with antisites weren't sought, though any that turned up count. They could raise or lower the barrier. Each migration barrier counts from the lowest state in its own cell, so where the boundary binds the mover it can have a higher one than the crystal and still carry more.", "known_errors": "In random cases without a gap, a second search, twice as hard and on another potential, changed the easiest direction's value by 0.03 eV on average (2% of the mean value), and by over 0.1 eV in 4 of 32, and the other direction's by 0.02 eV on average (1% of the mean value), and by over 0.1 eV in 3 of 32. In tests, mostly of metals' grain boundaries, a new search in a cell of about twice the area changed the easiest direction's value by 0.15 eV on average (8% of the mean value), and by over 0.1 eV in 7 of 12, and the other direction's by 0.13 eV on average (6% of the mean value), and by over 0.1 eV in 3 of 11. One ordered boundary or interface at 0 K isn't a real one, which is more disordered and has many routes. In MoSi2 and WSi2 a defect's energy can converge slowly with the cell's size. So a weak binding's sign may differ at a lower coverage. ", "lab_check": "Too few measurements could be compared to pass or fail our migration barriers in conducting compounds. The mean error of r²SCAN was 1.56 eV for 3 loosely measured activation energies of guests in films of TiN (205% of their size, with all of ours too high). Such measurements disagree widely, and a film may have open gaps between its grains.", "clean_boundary": {"method": "r²SCAN", "crystal": "C11b", "disorientation_deg": 42.16, "energy_J_m2": 1.596, "excess_volume_A": 0.22, "work_of_separation_J_m2": 3.33, "roomiest_hole_radius_A": 2.23, "roomiest_hole_radius_in_the_bulk_A": 1.74, "repeat_in_coincidence_cells": 1, "found_by": "A search of 1,173 trials on interatomic potentials, ranked by the learned PET-MAD, varied the grains' slide, the boundary's number of atoms and its repeat, at the crystal's composition. r²SCAN relaxed the lowest candidates, and this is the lowest of those that ended soundly, or the simplest that ties with it."}, "in_the_perfect_crystal": [{"defect": "Ge in place of Si, with one Si vacancy", "searched": {"PET-MAD": {"starts": 42, "forms": 11, "paths": 19}, "r²SCAN": {"forms": 3, "paths": 2, "further_tops_looked_at": 1}}, "forms": [{"form": "A", "Ge": {"neighbours_A": {"W": [2.6, 2.6, 2.6, 2.6, 2.77], "Si": [2.71, 2.71, 2.71, 2.71, 3.21, 3.21, 3.21, 3.21]}, "next_atom_beyond_those_A": 3.98, "Voronoi_volume_A3": 15.5, "from_the_nearest_Si_site_A": 0.16, "Bader_charge_e": -0.26}, "emptiest_Si_site_before_it_was_emptied": {"neighbours_A": {"Si": [2.58, 2.63, 2.63, 2.63, 2.63, 3.21, 3.21, 3.21, 3.21], "W": [2.61, 2.61, 2.61, 2.61, 2.61]}, "next_atom_beyond_those_A": 4.12, "Voronoi_volume_A3": 13.4}, "nearest_atom_to_that_site_now_A": 2.42, "Ge_to_that_A": 2.42, "over_the_lowest_form_eV": {"r²SCAN": 0.0}}, {"form": "B", "Ge": {"neighbours_A": {"W": [2.56, 2.6, 2.69, 2.69, 2.82], "Si": [2.59, 2.59, 2.67, 2.76, 3.0, 3.0, 3.34, 3.34]}, "next_atom_beyond_those_A": 4.04, "Voronoi_volume_A3": 15.3, "from_the_nearest_Si_site_A": 0.2, "Bader_charge_e": -0.14}, "emptiest_Si_site_before_it_was_emptied": {"neighbours_A": {"Si": [2.58, 2.63, 2.63, 2.63, 2.63, 3.21, 3.21, 3.21, 3.21], "W": [2.61, 2.61, 2.61, 2.61, 2.61]}, "next_atom_beyond_those_A": 4.12, "Voronoi_volume_A3": 13.4}, "nearest_atom_to_that_site_now_A": 2.43, "Ge_to_that_A": 2.43, "over_the_lowest_form_eV": {"r²SCAN": 0.05}}, {"form": "C", "Ge": {"neighbours_A": {"Si": [2.6, 2.6, 2.61, 2.68, 2.68, 3.21, 3.21, 3.33], "W": [2.62, 2.62, 2.63, 2.67, 2.67]}, "next_atom_beyond_those_A": 3.99, "Voronoi_volume_A3": 13.9, "from_the_nearest_Si_site_A": 0.07, "Bader_charge_e": -0.24}, "emptiest_Si_site_before_it_was_emptied": {"neighbours_A": {"Si": [2.58, 2.63, 2.63, 2.63, 2.63, 3.21, 3.21, 3.21, 3.21], "W": [2.61, 2.61, 2.61, 2.61, 2.61]}, "next_atom_beyond_those_A": 4.12, "Voronoi_volume_A3": 13.4}, "nearest_atom_to_that_site_now_A": 2.44, "Ge_to_that_A": 3.15, "over_the_lowest_form_eV": {"r²SCAN": 0.22}}], "main_hops": [{"hop": 1, "between_forms": ["B", "B"], "atoms_that_move_A": [["Ge", 2.23]], "Ge_at_the_top": {"neighbours_A": {"W": [2.39, 2.39], "Si": [2.63, 2.63, 2.64, 2.64]}, "next_atom_beyond_those_A": 3.23, "Voronoi_volume_A3": 16.9, "Bader_charge_e": -0.02}, "top_over_its_two_ends_eV": {"r²SCAN": [0.54, 0.54]}, "top_over_the_lowest_form_eV": {"r²SCAN": 0.58}}, {"hop": 2, "between_forms": ["C", "B"], "atoms_that_move_A": [["Si", 2.36]], "Si_at_the_top": {"neighbours_A": {"W": [2.37, 2.39], "Si": [2.41, 2.43]}, "next_atom_beyond_those_A": 2.79, "Voronoi_volume_A3": 16.4, "Bader_charge_e": 0.07}, "top_over_its_two_ends_eV": {"r²SCAN": [0.6, 0.77]}, "top_over_the_lowest_form_eV": {"r²SCAN": 0.82}}], "lowest_route_in_any_direction": {"hops_in_a_repeat": 10, "repeat_A": 4.54, "highest_hop": 2, "migration_barrier_eV": {"r²SCAN": 0.82, "PBEsol": 0.82, "RPBE": 0.75}}}], "at_the_boundary": [{"defect": "Ge in place of Si, with one Si vacancy", "searched": {"PET-MAD": {"starts": 169, "forms": 145, "paths": 256}, "r²SCAN": {"forms": 17, "paths": 7, "further_tops_looked_at": 16}}, "forms": [{"form": "A", "Ge": {"height_A": 0.0, "neighbours_A": {"W": [2.66, 2.68, 2.77, 2.77, 3.21, 3.21], "Si": [2.73, 2.73, 2.81, 2.81, 2.99, 3.0]}, "next_atom_beyond_those_A": 3.48, "Voronoi_volume_A3": 16.8, "from_the_nearest_Si_site_A": 0.19, "Bader_charge_e": -0.08}, "emptiest_Si_site_before_it_was_emptied": {"height_A": 0.0, "neighbours_A": {"Si": [2.4, 2.4, 2.57, 2.78, 2.78], "W": [2.47, 2.48, 2.48, 2.5]}, "next_atom_beyond_those_A": 3.38, "Voronoi_volume_A3": 13.2}, "nearest_atom_to_that_site_now_A": 2.2, "Ge_to_that_A": 2.38, "over_the_lowest_form_eV": {"r²SCAN": 0.0}}, {"form": "B", "Ge": {"height_A": 2.36, "neighbours_A": {"Si": [2.6, 2.64, 2.67, 2.67, 2.75, 2.97, 3.26, 3.28], "W": [2.62, 2.63, 2.68, 2.72, 2.75]}, "next_atom_beyond_those_A": 4.07, "Voronoi_volume_A3": 14.8, "from_the_nearest_Si_site_A": 0.1, "Bader_charge_e": -0.17}, "emptiest_Si_site_before_it_was_emptied": {"height_A": 0.0, "neighbours_A": {"Si": [2.57, 2.67, 2.67, 2.73, 2.73], "W": [2.63, 2.63, 2.7, 2.75]}, "next_atom_beyond_those_A": 3.18, "Voronoi_volume_A3": 15.3}, "nearest_atom_to_that_site_now_A": 2.4, "Ge_to_that_A": 3.08, "over_the_lowest_form_eV": {"r²SCAN": 0.49}}, {"form": "C", "Ge": {"height_A": 0.02, "neighbours_A": {"Si": [2.52, 2.64, 2.72, 2.78, 2.79], "W": [2.65, 2.68, 2.72, 2.76]}, "next_atom_beyond_those_A": 3.18, "Voronoi_volume_A3": 16.0, "from_the_nearest_Si_site_A": 0.05, "Bader_charge_e": -0.12}, "emptiest_Si_site_before_it_was_emptied": {"height_A": 2.45, "neighbours_A": {"Si": [2.58, 2.59, 2.64, 2.66, 2.78, 3.09, 3.18, 3.2, 3.24], "W": [2.58, 2.61, 2.62, 2.63, 2.74]}, "next_atom_beyond_those_A": 4.09, "Voronoi_volume_A3": 13.9}, "nearest_atom_to_that_site_now_A": 2.43, "Ge_to_that_A": 3.14, "over_the_lowest_form_eV": {"r²SCAN": 0.97}}], "main_hops": [{"hop": 1, "between_forms": ["C", "one that isn't listed"], "atoms_that_move_A": [["Si", 2.31]], "Si_at_the_top": {"height_A": 3.09, "neighbours_A": {"W": [2.38, 2.38], "Si": [2.45, 2.48, 2.59]}, "next_atom_beyond_those_A": 2.99, "Voronoi_volume_A3": 16.9, "Bader_charge_e": 0.1}, "top_over_the_lowest_form_eV": {"r²SCAN": 1.59}}, {"hop": 2, "between_forms": ["one that isn't listed", "one that isn't listed"], "atoms_that_move_A": [["Si", 2.85]], "Si_at_the_top": {"height_A": 1.51, "neighbours_A": {"Si": [2.22, 2.4], "W": [2.46, 2.51, 2.55]}, "next_atom_beyond_those_A": 2.92, "Voronoi_volume_A3": 16.4, "Bader_charge_e": -0.32}, "top_over_the_lowest_form_eV": {"r²SCAN": 1.6}}, {"hop": 3, "between_forms": ["B", "C"], "atoms_that_move_A": [["Ge", 3.04]], "Ge_at_the_top": {"height_A": 1.43, "neighbours_A": {"Si": [2.4, 2.47, 2.54], "W": [2.41, 2.52]}, "next_atom_beyond_those_A": 2.85, "Voronoi_volume_A3": 17.2, "Bader_charge_e": -0.11}, "top_over_its_two_ends_eV": {"r²SCAN": [1.12, 0.65]}, "top_over_the_lowest_form_eV": {"r²SCAN": 1.61}}], "lowest_route_along_[1-20]": {"hops_in_a_repeat": 21, "repeat_A": {"[1-20]": 5.03, "[21-5]": 3.97}, "highest_hop": 3, "migration_barrier_eV": {"r²SCAN": 1.61, "PBEsol": 1.82, "RPBE": 1.65}}, "lowest_route_along_[21-5]": {"hops_in_a_repeat": 21, "repeat_A": {"[1-20]": 5.03, "[21-5]": 3.97}, "highest_hop": 3, "migration_barrier_eV": {"r²SCAN": 1.61, "PBEsol": 1.82, "RPBE": 1.65}}}], "result": {"in the perfect crystal": {"migration_barrier_eV": {"r²SCAN": 0.82, "PBEsol": 0.82, "RPBE": 0.75}}, "along [1-20]": {"migration_barrier_eV": {"r²SCAN": 1.61, "PBEsol": 1.82, "RPBE": 1.65}}, "along [21-5]": {"migration_barrier_eV": {"r²SCAN": 1.61, "PBEsol": 1.82, "RPBE": 1.65}}, "segregation_energy_eV_negative_if_bound": {"r²SCAN": -0.78, "PBEsol": -0.88, "RPBE": -0.77}, "easiest_direction_less_the_perfect_crystal_eV": {"r²SCAN": 0.79, "PBEsol": 1.0, "RPBE": 0.9}, "agreement": "The methods agree on the sign. In r²SCAN, PBEsol and RPBE the migration barrier is higher along the boundary. They span 0.21 eV, or 21% of the largest.", "log10_rates": {"about": "The common logarithm of (kT/h) exp(−E/kT), per second, with that migration barrier as E. The prefactor is assumed, and entropies and correlation are left out, so it may be off by a few powers of ten. It's for a defect that is already there.", "at_100_C": {"easiest direction": {"r²SCAN": -8.9, "PBEsol": -11.7, "RPBE": -9.4, "spread": 2.8}, "perfect crystal": {"r²SCAN": 1.8, "PBEsol": 1.8, "RPBE": 2.8, "spread": 1.0}}, "at_400_C": {"easiest direction": {"r²SCAN": 1.1, "PBEsol": -0.5, "RPBE": 0.8, "spread": 1.6}, "perfect crystal": {"r²SCAN": 7.0, "PBEsol": 7.0, "RPBE": 7.5, "spread": 0.5}}}}, "structures": {"of": "Ge in place of Si, with one Si vacancy, at the boundary, relaxed in r²SCAN", "cell_A": [[9.3358, 3.9674, 0.0], [-2.8725, 7.9348, 0.0], [0.0, 0.0, 25.8618]], "boundary_at_z_A": 12.93, "symbols": "W W W W W W W W W Si Si Si Si Si Si Si Si Si Si Si Si Si Si Si Si Si Si W W W W W W W W W W W W W W W W W W W W W W W W W W W W W W W W W W W W W W W W W W W W W Si Si Si Si Si Si Si Si Si Si Si Si Si Si Si Si Si Si Si Si Si Si Si Si Si Si Si Si Si Si Si Si Si Si Si Si Si Si Si Si Si Si Si Si Si Si Si Si Si Si Si Si Si Si Si Si Si Si Si Si Si Si Si Si Si Si Si Si Si Si Si Si Si Si Si Si Si Si Si Si Si Si Si Si Si Si Si Si Ge", "lowest_form_A": [[5.83, -1.08, 0.0], [2.89, -0.89, 1.57], [2.89, -0.89, 24.29], [7.98, 2.88, 0.0], [5.04, 3.08, 1.57], [5.04, 3.08, 24.29], [10.14, 6.85, 0.0], [7.2, 7.05, 1.57], [7.2, 7.05, 24.29], [1.05, 0.14, 0.0], [3.85, -2.56, 0.0], [2.86, 1.69, 1.21], [5.04, 0.48, 1.99], [5.04, 0.48, 23.87], [2.86, 1.69, 24.65], [3.21, 4.11, 0.0], [6.0, 1.41, 0.0], [5.01, 5.66, 1.21], [7.2, 4.45, 1.99], [7.2, 4.45, 23.87], [5.01, 5.66, 24.65], [5.36, 8.08, 0.0], [8.16, 5.38, 0.0], [7.16, 9.62, 1.21], [9.35, 8.41, 1.99], [9.35, 8.41, 23.87], [7.16, 9.62, 24.65], [2.14, 3.31, 2.96], [4.31, -0.4, 4.35], [1.44, -0.13, 5.78], [5.75, 0.13, 7.17], [2.88, 0.39, 8.59], [5.05, -3.32, 9.97], [4.3, 0.88, 11.36], [1.36, 1.08, 12.93], [4.3, 0.88, 14.5], [5.05, -3.32, 15.89], [2.88, 0.39, 17.27], [5.75, 0.13, 18.69], [1.44, -0.13, 20.08], [4.31, -0.4, 21.52], [2.14, 3.31, 22.9], [4.3, 7.28, 2.96], [6.47, 3.57, 4.35], [3.6, 3.84, 5.78], [7.9, 4.1, 7.18], [5.03, 4.36, 8.6], [7.2, 0.66, 9.98], [6.46, 4.84, 11.42], [3.5, 5.02, 12.93], [6.46, 4.84, 14.45], [7.2, 0.66, 15.88], [5.03, 4.36, 17.26], [7.9, 4.1, 18.68], [3.6, 3.84, 20.09], [6.47, 3.57, 21.51], [4.3, 7.28, 22.9], [6.45, 11.25, 2.96], [8.62, 7.54, 4.35], [5.75, 7.8, 5.78], [10.06, 8.06, 7.17], [7.18, 8.32, 8.62], [9.36, 4.62, 9.99], [8.63, 8.82, 11.38], [5.68, 9.11, 12.93], [8.63, 8.82, 14.48], [9.36, 4.62, 15.88], [7.18, 8.32, 17.24], [10.06, 8.06, 18.69], [5.75, 7.8, 20.08], [8.62, 7.54, 21.51], [6.45, 11.25, 22.9], [5.06, -2.06, 2.46], [2.13, 0.74, 3.43], [4.32, 2.17, 3.87], [4.31, -2.95, 4.85], [1.45, 2.44, 5.28], [3.59, 1.27, 6.25], [3.6, -1.27, 6.71], [5.75, -2.44, 7.68], [2.89, 2.95, 8.11], [2.88, -2.18, 9.09], [5.08, -0.75, 9.53], [2.14, 2.06, 10.51], [2.16, -0.48, 10.94], [4.34, -1.7, 11.71], [3.34, 2.55, 12.93], [4.33, -1.71, 14.15], [2.16, -0.48, 14.92], [2.14, 2.06, 15.35], [5.08, -0.76, 16.33], [2.88, -2.18, 16.78], [2.89, 2.95, 17.75], [5.75, -2.44, 18.18], [3.6, -1.27, 19.15], [3.59, 1.27, 19.62], [1.45, 2.44, 20.58], [4.31, -2.95, 21.01], [4.32, 2.17, 21.99], [2.13, 0.74, 22.43], [5.06, -2.06, 23.41], [7.22, 1.91, 2.46], [4.29, 4.71, 3.43], [6.47, 6.14, 3.87], [6.46, 1.02, 4.85], [3.6, 6.41, 5.28], [5.75, 5.24, 6.26], [5.76, 2.7, 6.72], [7.9, 1.53, 7.69], [5.04, 6.91, 8.13], [5.03, 1.79, 9.09], [7.21, 3.24, 9.55], [4.31, 6.03, 10.61], [4.31, 3.5, 10.96], [6.48, 2.28, 11.71], [8.34, 3.8, 12.93], [6.48, 2.28, 14.15], [4.31, 3.5, 14.9], [4.31, 6.03, 15.25], [7.21, 3.24, 16.31], [5.03, 1.79, 16.78], [5.04, 6.91, 17.73], [7.9, 1.53, 18.18], [5.75, 2.7, 19.14], [5.75, 5.24, 19.6], [3.6, 6.41, 20.58], [6.46, 1.02, 21.01], [6.47, 6.14, 21.99], [4.29, 4.71, 22.43], [7.22, 1.9, 23.41], [9.37, 5.87, 2.46], [6.44, 8.68, 3.44], [8.63, 10.11, 3.87], [8.61, 4.98, 4.86], [5.76, 10.38, 5.28], [7.9, 9.2, 6.26], [7.9, 6.66, 6.72], [10.05, 5.49, 7.68], [7.19, 10.88, 8.12], [7.17, 5.77, 9.12], [9.36, 7.19, 9.54], [6.44, 9.98, 10.5], [6.39, 7.42, 11.14], [8.62, 6.24, 11.74], [10.5, 7.78, 12.93], [7.68, 10.5, 12.93], [8.62, 6.24, 14.13], [6.39, 7.42, 14.73], [6.44, 9.98, 15.36], [9.36, 7.19, 16.33], [7.17, 5.77, 16.75], [7.19, 10.88, 17.75], [10.05, 5.49, 18.18], [7.9, 6.66, 19.14], [7.9, 9.2, 19.6], [5.76, 10.38, 20.58], [8.61, 4.98, 21.0], [8.63, 10.11, 21.99], [6.44, 8.68, 22.43], [9.37, 5.87, 23.4], [6.29, -0.24, 12.93]], "top_of_the_easiest_route_A": [[5.83, -1.08, 0.0], [2.89, -0.89, 1.57], [2.89, -0.89, 24.29], [7.98, 2.88, 0.0], [5.04, 3.08, 1.57], [5.04, 3.08, 24.29], [10.14, 6.85, 0.0], [7.2, 7.05, 1.57], [7.2, 7.05, 24.29], [1.05, 0.14, 0.0], [3.85, -2.56, 0.0], [2.86, 1.69, 1.21], [5.04, 0.48, 1.99], [5.04, 0.48, 23.87], [2.86, 1.69, 24.65], [3.21, 4.11, 0.0], [6.0, 1.41, 0.0], [5.01, 5.66, 1.21], [7.2, 4.45, 1.99], [7.2, 4.45, 23.87], [5.01, 5.66, 24.65], [5.36, 8.08, 0.0], [8.16, 5.38, 0.0], [7.16, 9.62, 1.21], [9.35, 8.41, 1.99], [9.35, 8.41, 23.87], [7.16, 9.62, 24.65], [2.15, 3.32, 2.95], [4.31, -0.39, 4.33], [1.44, -0.12, 5.75], [5.76, 0.14, 7.14], [2.9, 0.36, 8.52], [5.05, -3.24, 9.92], [4.36, 0.85, 11.42], [1.36, 1.01, 12.99], [4.31, 0.84, 14.52], [5.05, -3.34, 15.93], [2.88, 0.38, 17.3], [5.75, 0.12, 18.71], [1.44, -0.14, 20.1], [4.31, -0.4, 21.53], [2.15, 3.31, 22.91], [4.3, 7.28, 2.95], [6.47, 3.57, 4.34], [3.6, 3.84, 5.76], [7.9, 4.1, 7.15], [5.03, 4.37, 8.58], [7.2, 0.66, 9.95], [6.44, 4.85, 11.36], [3.6, 5.07, 12.94], [6.48, 4.83, 14.5], [7.2, 0.63, 15.91], [5.03, 4.34, 17.28], [7.9, 4.08, 18.71], [3.6, 3.83, 20.1], [6.47, 3.56, 21.53], [4.3, 7.28, 22.91], [6.46, 11.25, 2.95], [8.62, 7.54, 4.33], [5.75, 7.81, 5.75], [10.06, 8.07, 7.14], [7.17, 8.33, 8.56], [9.31, 4.62, 9.98], [8.58, 8.82, 11.31], [5.67, 9.01, 12.93], [8.54, 8.83, 14.54], [9.35, 4.6, 15.91], [7.18, 8.31, 17.31], [10.06, 8.05, 18.71], [5.75, 7.79, 20.11], [8.62, 7.53, 21.53], [6.46, 11.24, 22.91], [5.07, -2.06, 2.44], [2.13, 0.75, 3.43], [4.32, 2.18, 3.86], [4.31, -2.94, 4.83], [1.45, 2.44, 5.28], [3.6, 1.28, 6.23], [3.59, -1.26, 6.71], [5.75, -2.43, 7.62], [2.86, 2.94, 8.16], [2.86, -2.15, 9.06], [5.05, -0.73, 9.52], [2.16, -0.36, 10.9], [4.3, -1.72, 11.75], [6.12, -0.21, 12.92], [3.36, 2.53, 12.98], [4.31, -1.8, 14.12], [2.16, -0.52, 14.94], [2.12, 2.05, 15.34], [5.05, -0.78, 16.34], [2.86, -2.19, 16.8], [2.88, 2.93, 17.77], [5.74, -2.45, 18.2], [3.6, -1.28, 19.16], [3.59, 1.26, 19.63], [1.45, 2.43, 20.6], [4.31, -2.96, 21.02], [4.32, 2.17, 22.0], [2.13, 0.74, 22.44], [5.07, -2.07, 23.42], [7.22, 1.91, 2.45], [4.29, 4.71, 3.43], [6.47, 6.14, 3.86], [6.46, 1.03, 4.84], [3.6, 6.42, 5.26], [5.75, 5.24, 6.24], [5.75, 2.7, 6.71], [7.89, 1.54, 7.65], [5.03, 6.92, 8.09], [4.97, 1.8, 9.11], [7.22, 3.23, 9.51], [4.28, 6.04, 10.48], [4.26, 3.46, 10.94], [6.51, 2.27, 11.7], [8.33, 3.8, 12.92], [5.51, 6.51, 12.93], [6.5, 2.24, 14.16], [4.31, 3.48, 14.92], [4.28, 6.01, 15.37], [7.22, 3.2, 16.35], [5.02, 1.77, 16.79], [5.04, 6.9, 17.77], [7.9, 1.51, 18.2], [5.75, 2.68, 19.16], [5.75, 5.22, 19.63], [3.6, 6.4, 20.6], [6.46, 1.01, 21.02], [6.47, 6.14, 22.0], [4.29, 4.71, 22.44], [7.22, 1.9, 23.42], [9.37, 5.87, 2.45], [6.44, 8.68, 3.42], [8.63, 10.11, 3.86], [8.62, 4.99, 4.84], [5.76, 10.38, 5.27], [7.9, 9.21, 6.23], [7.91, 6.67, 6.69], [10.09, 5.49, 7.7], [7.19, 10.9, 8.11], [7.16, 5.76, 9.06], [9.33, 7.18, 9.41], [6.46, 10.01, 10.47], [6.44, 7.47, 10.92], [8.51, 6.25, 11.78], [7.69, 10.46, 12.9], [8.7, 6.26, 14.16], [6.46, 7.43, 14.93], [6.45, 9.97, 15.38], [9.37, 7.18, 16.34], [7.19, 5.74, 16.79], [7.19, 10.87, 17.77], [10.05, 5.48, 18.2], [7.91, 6.65, 19.17], [7.9, 9.19, 19.63], [5.76, 10.36, 20.6], [8.62, 4.98, 21.02], [8.63, 10.1, 22.0], [6.44, 8.67, 22.44], [9.37, 5.87, 23.42], [1.44, 3.04, 11.5]]}, "run_times": ["search for forms and paths on the learned potential PET-MAD (161 atoms): 2,048 s on 16 vCPUs (AMD EPYC).", "r²SCAN relaxations of forms, paths and saddles in the DFT code, 10 runs (161 atoms): 9 to 155 s each on one H100.", "force constants on the learned potential PET-MAD, from which DFT's optimiser starts, 6 runs (161 atoms): 43 to 399 s each on 8 vCPUs (AMD EPYC).", "search for forms and paths on the learned potential PET-MAD, 11 runs (80 to 161 atoms): 2 to 341 s each on 8 vCPUs (AMD EPYC, Intel Xeon).", "r²SCAN single point, with a search for lower electronic states, in the DFT code, 9 runs (161 to 432 atoms): 28 to 55 s each on one H100.", "PBEsol stresses of the perfect crystal, for its lattice, in the DFT code (3 atoms): 22 s on 16 vCPUs (AMD EPYC).", "PBEsol single point, with a search for lower electronic states, in the DFT code, 5 runs (161 to 432 atoms): 20 to 29 s each on one H100.", "RPBE stresses of the perfect crystal, for its lattice, in the DFT code (3 atoms): 25 s on 16 vCPUs (AMD EPYC).", "RPBE single point, with a search for lower electronic states, in the DFT code, 6 runs (161 to 432 atoms): 17 to 31 s each on one H100.", "PBEsol single point, with a search for lower electronic states, in the DFT code (162 atoms): 15 s on one H200.", "r²SCAN relaxations of forms, paths and saddles in the DFT code, 4 runs (80 atoms): 148 to 315 s each on 8 vCPUs (AMD EPYC 9755).", "r²SCAN single point, with a search for lower electronic states, in the DFT code, 7 runs (80 to 81 atoms): 243 to 365 s each on 8 vCPUs (AMD EPYC, AMD EPYC 9755).", "PBEsol single point, with a search for lower electronic states, in the DFT code, 5 runs (80 to 81 atoms): 87 to 186 s each on 8 vCPUs (AMD EPYC, AMD EPYC 9755).", "RPBE single point, with a search for lower electronic states, in the DFT code, 5 runs (80 to 81 atoms): 119 to 172 s each on 8 vCPUs (AMD EPYC, AMD EPYC 9755).", "r²SCAN relaxation (80 atoms): 72 s on 8 vCPUs (AMD EPYC 9755).", "r²SCAN relaxation (431 atoms): 14 s on one H100."]}